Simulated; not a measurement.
{"formula": "Mg(H2PO4)2·2H2O", "space_group": "P2_1/c", "property": "Seebeck coefficient against doping and temperature", "of": {"carriers": "electrons"}, "method": {"name": "Boltzmann equation at a constant relaxation time, on r²SCAN's bands with spin–orbit coupling and without rVV10", "program": "The DFT code and BoltzTraP2 26.3.1", "known_error": "In our only tests with gaps over 1 eV in r²SCAN, on three oxides and TiCoSb, whose gaps reach 2.2 eV, it fell short of all 14 measured coefficients, typically by a third. Our checks add no k-points between the lines that a note describes, so a value can occasionally be off by several times what they show, above all where many bands cross near an edge, as in a supercell."}, "notes": ["Each mass is that of one parabolic band with as many electrons and the same conductivity or Seebeck coefficient.", "The values without an axis are for grains of all orientations side by side. In so low a symmetry the axes are the conductivity's principal ones, which are found anew at each doping and temperature.", "While one sign of carrier conducts, the coefficient depends on how the relaxation time changes with energy, and not on its length. The second set of values has scattering in proportion to the density of states, which in doped crystals missed measurements by more, nearly always falling short, and sometimes had the wrong sign.", "The highest power factor is sought among the dopings of 10¹⁷ to 10²¹ per cm³ that give the coefficient the carriers' own sign, and leave the Fermi level within 0.5 eV of the gap.", "Doping only moves the Fermi level in the static crystal's bands, which is crude at 10²¹ per cm³. Phonon drag and polarons are left out, and whether the crystal can be so doped or so heated isn't calculated.", "The remaining notes are on the crystal's structure and ground state.", "The gap in r²SCAN+rVV10 is typically 20 to 30% too narrow, by our tests."], "values": {"net_doping_per_cm3": [1e+18, 1e+19, 1e+20, 1e+21], "seebeck_coefficient_microvolt_per_K": {"300 K": [-404, -213, -68, null], "600 K": [-494, -298, -124, null], "900 K": [-547, -350, -166, null]}, "seebeck_coefficient_with_scattering_by_density_of_states_microvolt_per_K": {"300 K": [-360, -173, -45, null], "600 K": [-448, -254, -89, null], "900 K": [-500, -304, -125, null]}, "seebeck_coefficient_by_axis_microvolt_per_K": {"best conducting": {"300 K": [-404, -213, -68, null], "600 K": [-494, -298, -124, null], "900 K": [-547, -350, -166, null]}, "second": {"300 K": [null, null, -68, null], "600 K": [-494, -298, -124, null], "900 K": [-548, -351, -167, null]}, "third": {"300 K": [-404, -213, -68, null], "600 K": [-494, -298, -124, null], "900 K": [-547, -350, -166, null]}}, "conductivity_over_relaxation_time_1e18_per_ohm_m_s": {"300 K": [0.056, 0.56, 5.4, null], "600 K": [0.055, 0.55, 5.3, null], "900 K": [0.054, 0.54, 5.3, null]}, "conductivity_over_relaxation_time_by_axis_1e18_per_ohm_m_s": {"best conducting": {"300 K": [0.057, 0.57, 5.5, null], "600 K": [0.056, 0.56, 5.5, null], "900 K": [0.055, 0.55, 5.4, null]}, "second": {"300 K": [null, null, 5.4, null], "600 K": [0.054, 0.54, 5.3, null], "900 K": [0.053, 0.53, 5.2, null]}, "third": {"300 K": [0.055, 0.55, 5.3, null], "600 K": [0.054, 0.54, 5.3, null], "900 K": [0.053, 0.53, 5.2, null]}}, "fermi_level_above_the_conduction_band_bottom_eV": {"300 K": [-0.06, 0.01, 0.15, null], "600 K": [-0.17, -0.04, 0.14, null], "900 K": [-0.3, -0.12, 0.11, null]}, "conductivity_mass_in_electron_masses": {"300 K": [0.5, 0.51, 0.52, null], "600 K": [0.51, 0.52, 0.53, null], "900 K": [0.52, 0.53, 0.54, null]}, "seebeck_mass_in_electron_masses": {"300 K": [0.5, 0.5, 0.5, null], "600 K": [0.5, 0.5, 0.51, null], "900 K": [0.51, 0.51, 0.51, null]}, "highest_power_factor_over_relaxation_time_1e10_W_per_m_K2_s": {"300 K": 3.0, "600 K": 8.2, "900 K": 15}, "doping_at_that_power_factor_per_cm3": {"300 K": 3e+19, "600 K": 9e+19, "900 K": 2e+20}, "seebeck_coefficient_at_that_power_factor_microvolt_per_K": {"300 K": -133, "600 K": -131, "900 K": -130}, "gap_of_these_bands_eV": 6.41}, "structure": {"cell": {"a": 5.225, "b": 9.89, "c": 8.53, "beta": 123.78}, "sites": [["Mg", "2a", 0, 0, 0], ["H", "4e", 0.1164, 0.2182, 0.5046], ["H", "4e", 0.4021, 0.5759, 0.3361], ["H", "4e", 0.4153, 0.0465, 0.7287], ["H", "4e", 0.4659, 0.6125, 0.1055], ["P", "4e", 0.1019, 0.714, 0.8425], ["O", "4e", 0.0069, 0.163, 0.8519], ["O", "4e", 0.1288, 0.1614, 0.6063], ["O", "4e", 0.1246, 0.6336, 0.3622], ["O", "4e", 0.4229, 0.6471, 0.9834], ["O", "4e", 0.4681, 0.0355, 0.2036]], "relaxed_in": "r²SCAN+rVV10", "starting_structure": "a calculated one from the Materials Project"}, "ground_state": {"method": "r²SCAN+rVV10", "program": "dft", "energy_above_hull_meV_per_atom": 0, "magnetic_order": "none"}, "notes_on_the_results": {"notes": ["The bands have a gap of 6.41 eV, against a gap of 6.41 eV without spin–orbit coupling.", "Within 0.3 eV of their bottom, the conduction bands have minima at Γ (one valley).", "The sums count the calculated bands' states within 1.2 eV of the band edges, with BoltzTraP2's limit on the Fermi function's argument (fd._FD_XMAX) set to 60. For the second set, our script finds the mean squared velocity at each energy in bins of 0.005 meV, on up to eight randomly shifted k-meshes.", "BoltzTraP2 interpolated the bands from 438 k-points that symmetry leaves distinct, and misses further points near the edges by about 1 meV. The crystal's lattice planes lie up to 9.9 Å apart, so each k-point near a band edge was put on a line of 12 across the zone, at right angles to those planes. As a check, the sums were repeated with lines of half as many, and with a Fourier series that is smoother from one line to the next, each time with other random shifts. That changes the given tables of Seebeck coefficients and conductivities by 5% or less, with a coefficient's size taken as at least 86 μV/K and at most 500. Any that it changes by over 5%, or doesn't give, is null, as is an axis's coefficient wherever its conductivity is. So is any mass or power factor that rests on one, or itself changes by over 10%, or whose best doping isn't settled.", "A Seebeck coefficient is also null where the Fermi level would lie over 0.5 eV beyond the gap, which wasn't calculated."]}, "run_times": {"this_property": ["r²SCAN single point, 2 runs (42 atoms): 9 s (36 k-points) and 14 s (108 k-points) on 16 vCPUs (AMD EPYC).", "r²SCAN single point with band energies, 2 runs (42 atoms, 36 k-points): 7 s (bands at 15 k-points) and 18 s (bands at 77 k-points) on 16 vCPUs (AMD EPYC).", "r²SCAN+SOC single point with band energies, 3 runs (42 atoms, 36 k-points): from 46 s (bands at 42 k-points) to 3.4 min (bands at 114 k-points) on 16 vCPUs, summing to 5.0 min.", "r²SCAN+SOC single point with band energies, 2 runs (42 atoms, 36 k-points, bands at 145 k-points): 1.9 to 3.1 min each on 16 vCPUs (Intel Xeon).", "BoltzTraP2, band interpolation and Boltzmann transport, 3 runs (42 atoms, 15 bands): from 28 s (284 irreducible k-points) to 30 s (438 irreducible k-points) on 4 vCPUs (AMD EPYC), summing to 87 s.", "BoltzTraP2, band interpolation and search for valleys (42 atoms, 15 bands, 154 irreducible k-points): 2 s on 4 vCPUs (Intel Xeon).", "Together these used 3.0 vCPU-hours."]}}